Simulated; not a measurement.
{"formula": "AsSeI", "space_group": "P2_1/c", "property": "relaxed structure and ground state", "method": {"name": "HSEsol", "program": "dft", "in_general": "The crystal is relaxed with density functional theory in a plane-wave PAW code, using HSEsol, a hybrid of PBEsol with a quarter of exact exchange at short range, with spin. DFT starts from a learned potential's guess (PET-MAD or PET-OMat) where that lies near the starting structure, and from the starting structure too where the guess goes far. A few collinear magnetic orders are tried wherever a moment survives, and the relaxation keeps the starting symmetry unless such an order lowers it. All this is at 0 K, for perfectly ordered crystals, without zero-point energy, spin–orbit coupling, a Hubbard U or long-range dispersion forces. Here r²SCAN relaxes each crystal first and searches its magnetic orders. HSEsol then relaxes it again on a coarser k-mesh, and its energy is corrected to the usual mesh by the change that r²SCAN shows between the two. In HSE06, where we tested it, that leaves an error of about 2 meV per atom in an insulator, and up to 20 in a metal. Where both functionals give a crystal no moments and a gap of over 0.15 eV, and r²SCAN shows that the coarser mesh displaces its structure, that is corrected in the same way.", "caveats": ["Spin–orbit coupling, which is left out, may narrow this gap. In our tests on 207 iodides, pooled over methods from PBE and r²SCAN to hybrids and G₀W₀, it took 0.2 eV off the gap in the median, and up to 0.5.", "HSEsol keeps HSE06's screening length, which HSE06's authors chose partly by its agreement with 13 solids' measured band gaps, and this crystal may have been among them."]}, "values": {"volume_Å3_per_atom": 30.14, "density_g_per_cm3": 5.16, "formation_energy_eV_per_atom": -0.189, "band_gap_eV": 2.12, "least_direct_gap_eV": 2.16, "magnetic_order": "none"}, "structure": {"cell": {"a": 9.079, "b": 4.062, "c": 13.338, "beta": 132.67}, "sites": [["As", "4e", 0.2221, 0.1558, 0.3645], ["Se", "4e", 0.0869, 0.5737, 0.1893], ["I", "4e", 0.3652, -0.0335, 0.0799]], "relaxed_in": "HSEsol", "starting_structure": "a measured one from the Crystallography Open Database", "before_relaxation": {"space_group": "P2_1/c", "cell": {"a": 8.839, "b": 4.189, "c": 12.729, "beta": 129.99}, "sites": [["As", "4e", 0.2187, 0.1378, 0.3608], ["Se", "4e", 0.0844, 0.5389, 0.1814], ["I", "4e", 0.3577, 0.0106, 0.0819]]}}, "measured": ["Measured at an unlisted temperature: a = 8.839 Å, b = 4.189 Å, c = 12.729 Å and β = 129.99° (Doklady Akademii Nauk SSSR 251, 1396, 1980; COD 1530126). The relaxed volume is 0.2% larger. In the measured cell, the relaxed fractional coordinates put every atom within 0.21 Å of its measured place."], "notes_on_the_results": {"notes": ["Relaxed AsSeI: space group P2_1/c, 12 atoms in the primitive cell, 30.14 Å³ per atom, 5.16 g/cm³", "Neighbours: As has 2 Se at 2.40 and 2.44 Å (95° apart) and 1 I at 2.69 Å [AsSe₂I trigonal pyramid]. Se has 2 As at 2.40 and 2.44 Å (96° apart). I has 1 As at 2.69 Å.", "The strongest bonds, judged by their lengths, form chains, and the shortest contact between those is As–I at 3.52 Å.", "Formation energy: −0.189 eV per atom, from black As (space group Cmce; HSEsol puts this form 19 meV per atom lower than grey As), trigonal Se (space group P3_121) and solid I₂ (space group Cmce).", "Magnetism: no moments.", "r²SCAN had relaxed the crystal to 32.82 Å³ per atom.", "Band gap (HSEsol): 2.12 eV, indirect, from a point near k = (0.07, 0, −0.3) to the zone-boundary point k = (0.5, 0, 0). The least direct gap is 2.16 eV, at the zone-boundary point k = (0.5, 0, 0). Spin–orbit coupling, which is left out, may narrow this gap. In our tests on 207 iodides, pooled over methods from PBE and r²SCAN to hybrids and G₀W₀, it took 0.2 eV off the gap in the median, and up to 0.5. On this structure r²SCAN's gap is 1.73 eV, and its least direct gap is 1.77 eV. Here k is in the reciprocal axes of the conventional cell."]}, "run_times": {"this_calculation": ["r²SCAN single point, 3 runs (12 atoms): from 8 s (12 k-points) to 56 s (24 k-points, spin-polarised) on 4 vCPUs (Intel Xeon), summing to 88 s.", "r²SCAN relaxation (12 atoms, 24 k-points, 14 steps): 3.1 min on 4 vCPUs (Intel Xeon).", "r²SCAN relaxation (12 atoms, 108 k-points, 2 steps): 13 s on 16 vCPUs (AMD EPYC).", "HSEsol relaxation (12 atoms, 12 k-points, 12 steps): 11 min on 16 vCPUs (AMD EPYC).", "r²SCAN single point with band energies (12 atoms, 36 k-points, bands at 82 k-points): 9 s on 16 vCPUs (AMD EPYC).", "r²SCAN single point with band energies, 3 runs (12 atoms, 36 k-points): from 15 s to 21 s (both of those: bands at 10 k-points) on 4 vCPUs (Intel Xeon), summing to 56 s.", "HSEsol single point with band energies (12 atoms, 36 k-points, bands at 2 k-points): 3.0 min on 16 vCPUs (AMD EPYC).", "Together these used 4.3 vCPU-hours."]}}